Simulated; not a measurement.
{"formula": "Zr3Ni7As4", "space_group": "C2/m", "property": "relaxed structure and formation energy", "method": {"name": "r²SCAN", "program": "dft", "known_error": "On compounds other than oxides and halides in our tests, it missed measured formation enthalpies by 0.06 eV per atom and volumes by 1.6% on average. Its competing phases and elements may have used any of our builds. Put on one zero, their energies agreed within 0.13 meV per atom in nine of ten, but about one magnetic run in fifty ended in another state."}, "notes": ["A learned potential took the relaxation's first steps, and DFT finished it. No distortion of lower symmetry was looked for, except any that an order of spins or orbitals brings, so the crystal may be unstable against one.", "The hull is built from a list of measured and predicted phases of these elements, in the same method. Most of those were relaxed by a learned potential and then loosely by DFT, which in a few left the potential's cell as it was.", "In our tests the cohesive energies of 22 transition metals missed by 0.4 eV per atom on average, and a compound carries its elements' errors in proportion.", "The states at the Fermi level are averaged over about 0.1 eV.", "A label such as Zr1 counts that element's sites, in the structure's order.", "The formation energy is relative to ω-Zr (lower in r²SCAN than its usual form), ferromagnetic fcc Ni and black As (not its usual form).", "Our list of phases has no other structure of this formula, so none was compared."], "values": {"formation_energy_eV_per_atom": -0.725, "energy_above_hull_meV_per_atom": 0, "cohesive_energy_eV_per_atom": 5.09, "band_gap_eV": 0.0, "states_at_fermi_level_per_eV_per_atom": 0.53, "unenhanced_sommerfeld_coefficient_mJ_per_K2_per_mol_of_atoms": 1.24, "density_g_per_cm3": 8.4, "volume_Å3_per_atom": 13.9, "magnetic_order": "none", "dimensions_of_bonding": 3, "is_polar": false, "nearest_neighbours_Å": {"Ni–As": 2.34, "Zr–Ni": 2.68, "Zr–As": 2.75}, "neighbours": {"Zr1": "6 As (2 at 2.75 and 4 at 2.84 Å), 10 Ni (2 at 3.04, 4 at 3.19 and 4 at 3.20 Å) and 4 Zr (2 at 3.77 and 2 at 3.81 Å) [ZrAs₆ octahedron, angles 84 to 96°]", "Zr2": "10 Ni at 2.68 to 3.00 Å, 4 As (2 at 2.79 and 2 at 2.82 Å) and 3 Zr (1 at 3.77 and 2 at 3.81 Å) [1 more As at 3.44 Å]", "Ni1": "2 As at 2.34 Å (180° apart), 6 Ni (4 at 2.64 and 2 at 2.70 Å) and 4 Zr at 2.81 Å", "Ni2": "3 As (2 at 2.39 and 1 at 2.44 Å), 5 Ni (2 at 2.58, 1 at 2.70 and 2 at 2.86 Å) and 4 Zr (2 at 2.76, 1 at 2.92 and 1 at 3.04 Å) [1 more As at 3.15 Å]", "Ni3": "4 As (2 at 2.35, 1 at 2.36 and 1 at 2.38 Å), 3 Ni (1 at 2.58 and 2 at 2.79 Å) and 5 Zr (2 at 2.94, 1 at 3.00 and 2 at 3.20 Å) [NiAs₄ tetrahedron, angles 106 to 113°]", "Ni4": "3 As (1 at 2.36 and 2 at 2.37 Å), 5 Ni (3 at 2.58 and 2 at 2.64 Å) and 4 Zr (1 at 2.68, 1 at 2.84 and 2 at 3.19 Å)", "As1": "6 Ni at 2.34 to 2.38 Å and 3 Zr (1 at 2.75 and 2 at 2.82 Å)", "As2": "5 Ni (2 at 2.36, 2 at 2.39 and 1 at 2.44 Å) and 4 Zr (2 at 2.79 and 2 at 2.84 Å)"}, "lowest_mixture_of_other_formulas": [{"formula": "Zr2Ni3As3", "space_group": "Pnma", "share_of_atoms": 0.541, "formation_energy_eV_per_atom": -0.861, "structure_is_from": "OQMD"}, {"formula": "ZrNi4As2", "space_group": "P4_2/mnm", "share_of_atoms": 0.289, "formation_energy_eV_per_atom": -0.571, "structure_is_from": "the Materials Project"}, {"formula": "Zr2Ni7", "space_group": "C2/m", "share_of_atoms": 0.169, "formation_energy_eV_per_atom": -0.402, "structure_is_from": "the Materials Project"}], "energy_above_that_mixture_meV_per_atom": -25}, "structure": {"cell": {"a": 14.323, "b": 3.806, "c": 8.773, "beta": 125.54}, "sites": [["Zr", "2a", 0, 0, 0], ["Zr", "4i", 0.3229, 0, 0.33], ["Ni", "2c", 0, 0, 0.5], ["Ni", "4i", 0.1589, 0, 0.4262], ["Ni", "4i", 0.3131, 0, 0.9788], ["Ni", "4i", 0.4899, 0, 0.6993], ["As", "4i", 0.1111, 0, 0.8282], ["As", "4i", 0.3398, 0, 0.7372]], "relaxed_in": "r²SCAN", "before_relaxation": {"source": "a guess, made by putting other elements into another crystal's structure, and relaxing or resizing it with learned potentials", "space_group": "C2/m", "cell": {"a": 14.337, "b": 3.814, "c": 8.745, "beta": 125.49}, "sites": [["Zr", "2a", 0, 0, 0], ["Zr", "4i", 0.321, 0, 0.3274], ["Ni", "2c", 0, 0, 0.5], ["Ni", "4i", 0.1564, 0, 0.4263], ["Ni", "4i", 0.3138, 0, 0.9785], ["Ni", "4i", 0.4904, 0, 0.6973], ["As", "4i", 0.1121, 0, 0.8297], ["As", "4i", 0.3408, 0, 0.7367]]}}, "notes_on_the_results": {"notes": ["Through its 6 As, Zr1 shares edges with 4 Zr and 10 Ni, and corners with 8 Zr (Zr–As–Zr 137 to 144°) and 12 Ni. Through its 4 As, Zr2 shares edges with 3 Zr and 5 Ni, and corners with 4 Zr (Zr–As–Zr 137 to 144°) and 12 Ni. Through its 2 to 4 As, each Ni shares edges with 0 to 5 Zr and 0 to 3 Ni, and corners with 3 to 8 Zr and 8 to 13 Ni (Ni–As–Ni 66 to 154°).", "The relaxed crystal is itself among the listed phases, one built by analogy with a form of Mg₃Ni₇As₄.", "No lower state came from starting with parallel or opposed spins."]}, "run_times": {"relaxation_and_ground_state": ["The learned potential PET-OMat, first guess at the structure, which DFT may not use (14 atoms): 7 s on 4 vCPUs (Intel Xeon).", "r²SCAN single point, 2 runs (14 atoms): 12 s (160 k-points, light settings) and 20 s (48 k-points, spin-polarised) on 4 vCPUs (AMD EPYC).", "r²SCAN single point, 10 runs: from 10 s (14 atoms, 160 k-points, spin-polarised, light settings) to 28 s (28 atoms, 80 k-points, spin-polarised, light settings) on 16 vCPUs, summing to 2.3 min.", "r²SCAN relaxation (14 atoms, 225 k-points, 5 steps): 15 s on 16 vCPUs (AMD EPYC).", "r²SCAN single point with band energies (14 atoms, 240 k-points, bands at 315 k-points): 30 s on 16 vCPUs (Intel Xeon).", "Together these used 51 vCPU-minutes."]}}